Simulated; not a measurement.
{"formula": "Hf2GeSi", "space_group": "Amm2", "property": "plasma frequency and Fermi velocity", "method": {"name": "r²SCAN", "program": "The DFT code and BoltzTraP2 26.3.1", "known_error": "In our tests on 28 metals, its plasma frequencies missed the measured ones by 13% in the median and were mostly too high, most of all in the magnets Fe and FeSn, at 1.7 and 2.6 times the measured."}, "notes": ["BoltzTraP2 interpolated the bands from 3392 irreducible k-points. The sums over the Fermi surface are at 300 K, without spin–orbit coupling. The plasma frequency is Drude's, unscreened. All electrons are taken to have one mean free path λ, which isn't calculated. Correlations that make electrons heavier are left out."], "values": {"plasma_frequency_eV": 3.49, "rms_fermi_velocity_1e5_m_per_s": 6.16, "resistivity_times_mean_free_path_1e-16_ohm_m2": 26.2, "lowest_plasma_frequency_eV": 3.31, "highest_plasma_frequency_eV": 3.77, "resistivity_times_mean_free_path_along_best_axis_1e-16_ohm_m2": 24.3, "resistivity_times_mean_free_path_along_worst_axis_1e-16_ohm_m2": 28.7}, "structure": {"cell": {"a": 3.775, "b": 3.73, "c": 9.91}, "sites": [["Hf", "2a", 0, 0, 0], ["Hf", "2b", 0.5, 0, 0.2906], ["Ge", "2a", 0, 0, 0.7267], ["Si", "2b", 0.5, 0, 0.5596]], "relaxed_in": "r²SCAN", "starting_structure": "a calculated one from the Alexandria database"}, "ground_state": {"method": "r²SCAN", "program": "dft", "energy_above_hull_meV_per_atom": 27, "magnetic_order": "none"}, "notes_on_the_results": {"notes": ["The plasma frequency is 3.77 eV along a, 3.36 along b and 3.31 along c, with a root mean square of 3.49. On their own k-mesh, these sums have 0.21 states per eV and atom at the Fermi level.", "The resistivity times λ is 24.3 × 10⁻¹⁶ Ω m² along a, 25.9 along b and 28.7 along c, with a harmonic mean of 26.2.", "The remaining notes are on the crystal's structure and ground state.", "The crystal lies 27 meV per atom above another structure of this formula, one built by analogy with a form of Ce₂GeSi, in space group P2_1/m."]}, "run_times": {"this_property": ["r²SCAN single point with band energies, 5 runs (4 atoms, 672 k-points): from 19 s (bands at 192 k-points) to 36 s (bands at 320 k-points) on 4 vCPUs (Intel Xeon), summing to 2.4 min.", "r²SCAN single point with band energies, 2 runs (4 atoms, 672 k-points): 12 s (bands at 1,283 k-points) and 30 s (bands at 3,392 k-points) on 16 vCPUs (Intel Xeon).", "BoltzTraP2, band interpolation and Boltzmann transport, 3 runs (4 atoms, 4 bands): from 8 s (192 irreducible k-points) to 11 s (1,283 irreducible k-points) on 4 vCPUs (Intel Xeon), summing to 27 s.", "BoltzTraP2, band interpolation and Boltzmann transport (4 atoms, 4 bands, 3,392 irreducible k-points): 32 s on 32 vCPUs (AMD EPYC).", "Together these used 40 vCPU-minutes."]}}